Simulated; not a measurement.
{"material": "amorphous Si₆₃P₂₅Y₁₂ oxide", "nominal_atomic_percent": {"O": 67.37, "P": 8.16, "Si": 20.55, "Y": 3.92}, "how_its_cells_were_made": "The learned potential PET-MAD-S 1.6 cooled 6 melts of about 99 atoms (starting temperature 3800 to 4400 K) at 84 to 97 K/ps, with its pressure corrected to DFT's, to 45% of their starting temperature, and then to 300 K in a few ps. VASP, in r²SCAN+rVV10 without spin, then relaxed each glass's atoms and volume at 0 K. Springs kept the hot anions from pairing. So fast a quench leaves more disorder than a real glass has, and the composition may really crystallise or unmix.", "cell": "Number 3 of 6. One cell's values scatter about the glass's.", "atoms_in_the_cell": {"O": 66, "P": 8, "Si": 20, "Y": 4}, "structure": {"method": "A learned potential's quench, last relaxed in r²SCAN+rVV10 by our DFT code.", "cubic_cell_side_angstrom": 10.937, "positions_angstrom": {"O": [[3.16, 0.86, 2.08], [4.61, 4.83, 7.61], [5.32, 2.31, 2.4], [1.08, 2.29, 8.61], [10.02, 7.11, 3.93], [5.03, 10.71, 3.63], [3.78, 4.29, 5.14], [7.66, 6.93, 3.28], [3.3, 1.22, 7.8], [5.08, 7.05, 3.44], [10.76, 7.53, 1.07], [6.48, 8.42, 9.97], [6.13, 4.84, 2.48], [3.32, 10.03, 5.37], [6.8, 5.09, 8.89], [2.38, 8.89, 3.2], [1.26, 2.19, 0.77], [8.21, 10.18, 8.91], [3.37, 1.13, 10.44], [4.74, 3.87, 0.34], [0.96, 0.25, 7.05], [8.32, 7.75, 8.0], [3.67, 7.03, 5.51], [9.45, 0.44, 5.86], [10.19, 6.56, 6.34], [2.23, 8.06, 10.76], [6.28, 7.0, 1.03], [1.44, 10.56, 0.59], [4.6, 8.75, 0.52], [10.84, 4.13, 1.87], [8.22, 8.0, 5.44], [4.6, 5.96, 9.9], [3.39, 5.77, 1.17], [9.51, 2.06, 0.63], [10.36, 4.04, 7.66], [5.84, 5.91, 5.5], [1.32, 6.31, 3.86], [2.38, 10.04, 9.13], [4.87, 10.3, 8.9], [8.83, 8.05, 10.54], [5.44, 7.12, 7.95], [10.91, 9.09, 9.97], [0.6, 10.29, 4.7], [5.87, 3.06, 6.16], [9.48, 1.61, 8.75], [1.57, 8.28, 5.81], [1.91, 2.63, 6.13], [10.68, 6.62, 9.63], [1.74, 3.42, 3.63], [10.24, 9.13, 6.85], [7.27, 3.2, 0.85], [2.58, 4.52, 10.03], [2.54, 7.07, 8.0], [6.95, 9.44, 1.38], [7.12, 1.33, 7.61], [1.43, 5.64, 6.21], [10.67, 3.71, 10.14], [7.22, 1.43, 4.73], [8.81, 9.25, 3.38], [7.47, 1.29, 10.29], [10.35, 2.1, 3.41], [3.71, 1.83, 4.43], [7.71, 0.95, 1.88], [5.46, 0.14, 6.09], [10.44, 4.55, 4.53], [5.49, 8.69, 5.22]], "P": [[10.35, 7.74, 10.58], [8.73, 7.89, 3.96], [3.72, 5.0, 10.86], [6.09, 8.56, 0.6], [5.55, 5.74, 8.55], [5.05, 7.15, 4.97], [4.81, 10.18, 5.07], [7.99, 1.81, 0.72]], "Si": [[7.96, 8.64, 9.28], [1.52, 9.43, 10.38], [10.48, 2.87, 8.7], [5.83, 3.56, 1.54], [2.28, 7.0, 6.43], [8.07, 0.85, 8.81], [1.8, 1.58, 7.35], [9.29, 7.84, 6.7], [5.06, 4.43, 6.09], [2.73, 3.07, 4.82], [6.35, 6.43, 2.51], [6.53, 1.55, 6.12], [10.84, 3.06, 0.67], [10.73, 10.52, 6.15], [0.1, 3.53, 3.43], [4.33, 1.23, 3.07], [2.31, 0.98, 0.72], [0.12, 6.01, 4.93], [1.91, 9.34, 4.62], [3.6, 0.27, 9.08]], "Y": [[8.93, 0.57, 3.78], [0.98, 5.3, 8.5], [4.06, 8.29, 9.31], [1.83, 7.18, 2.01]]}}, "density": {"method": "The volume that VASP's r²SCAN+rVV10 gave after the learned potential's quench.", "known_error": "It was 4% from the measured density (root mean square) in 45 oxide glasses and dense films.", "g_per_cm3": 2.82}, "thermal_conductivity": {"method": "Calculated by the harmonic theory of Allen and Feldman, in r²SCAN+rVV10 without spin, by our plane-wave PAW DFT code. That relaxed the cell's atoms again at its volume, to 0.003 eV/Å, and found its force constants by perturbation theory, at 500 eV and Γ. They were interpolated to 4×4×4 wavevectors, with the long-ranged forces of the Born charges. A mode's diffusivity sums its couplings to the others by the heat flux, and we gave that sum's delta function a Gaussian's standard deviation of 1.5 meV, which is four spacings of the lower half of the modes. The modes have Bose–Einstein statistics, and the structure is frozen at every temperature. Anharmonicity, the long free paths of sound waves, any electrons' heat and a film's interfaces are left out.", "known_error": "It usually reads low, and it failed its check on films. For about 55 bulk oxide glasses at room temperature, it gave a median 0.8 of the measured value, and 0.65 to 1.1 for eight in ten. About a quarter of those were measured as diffusivities, which we multiplied by our own heat capacities. For 19 oxide and nitride films the median was 0.8 too, but that range was 0.5 to 1.6, and it predicted the changes between one laboratory's films no better than assuming none. In–Zn and In–Ga–Zn oxides read 0.45 to 0.75, and no oxide of Hf or Zr could be checked. Other temperatures are nearly unchecked, and the cold values can be much lower still, as Si₃N₄'s was at 100 K.", "at_300_k_w_per_m_k": 0.799, "along_x_y_and_z_at_300_k_w_per_m_k": [0.747, 0.832, 0.817], "by_temperature_w_per_m_k": {"100 K": 0.405, "150 K": 0.558, "200 K": 0.664, "250 K": 0.741, "300 K": 0.799, "400 K": 0.879, "500 K": 0.931, "600 K": 0.965}}, "dielectric_response": {"method": "Perturbation theory in r²SCAN+rVV10 by our DFT code, on a shifted 2×2×2 mesh, with the ions' part from the harmonic modes at Γ. One soft mode can dominate that part in a cell.", "known_error": "These weren't themselves checked against measurements. In 356 oxide cells both constants were a median 2% above those of a method in VASP, whose static constant erred by about 25% against measured oxides. That one was 1.6 to 1.8 times too high for five of nine films with much La or Zr, and only 0.4 to 0.6 of the four highest measured constants, those of Nb₂O₅, SrTa₂O₆, LaLuO₃ and a bismuth borate.", "electronic_dielectric_constant": 2.48, "static_dielectric_constant": 5.6, "mean_born_charges_e": {"O": -1.66, "P": 3.58, "Si": 3.34, "Y": 3.57}}, "run_times": ["r²SCAN+rVV10 relaxation, perturbation theory with a field and Allen–Feldman sums in our DFT code (98 atoms): 362 s on 16 vCPUs (AMD EPYC)."]}